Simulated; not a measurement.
{"formula": "SrPtSb", "space_group": "I4_1md", "property": "relaxed structure and formation energy", "method": {"name": "r²SCAN+rVV10", "program": "our DFT code"}, "notes": ["A learned potential took the relaxation's first steps, and DFT finished it. No distortion of lower symmetry was looked for, except any that an order of spins or orbitals brings, so the crystal may be unstable against one.", "The values with spin–orbit coupling rest on a further run, with no atom moved. All the others leave it out. In our tests on six compounds, our DFT code and VASP differed by 0.01 eV per atom on average in the coupling's effect on the formation energy.", "The hull is built from a list of measured and predicted phases of these elements, in the same method. Most of those were relaxed by a learned potential and then loosely by DFT, which in a few left the potential's cell as it was.", "In our tests the cohesive energies of 22 transition metals missed by 0.4 eV per atom on average, and a compound carries its elements' errors in proportion.", "The states at the Fermi level are averaged over about 0.1 eV.", "The formation energy is relative to fcc Sr (ferromagnetic in r²SCAN+rVV10, unlike the real metal; the moments lower that metal by about 8 meV per Sr atom), fcc Pt and rhombohedral Sb."], "structure": {"cell": {"a": 4.476, "c": 15.806}, "sites": [["Sr", "4a", 0, 0, 0], ["Pt", "4a", 0, 0, 0.4184], ["Sb", "4a", 0, 0, 0.5832]], "relaxed_in": "r²SCAN+rVV10", "before_relaxation": {"source": "a calculated one from the Alexandria database", "space_group": "I4_1md", "cell": {"a": 4.538, "c": 15.903}, "sites": [["Sr", "4a", 0, 0, 0], ["Pt", "4a", 0, 0, 0.4178], ["Sb", "4a", 0, 0, 0.5833]]}}, "values": {"formation_energy_eV_per_atom": -1.065, "energy_above_hull_meV_per_atom": 0, "cohesive_energy_eV_per_atom": 4.69, "band_gap_eV": 0.0, "states_at_fermi_level_per_eV_per_atom": 0.35, "unenhanced_sommerfeld_coefficient_mJ_per_K2_per_mol_of_atoms": 0.82, "density_g_per_cm3": 8.48, "volume_Å3_per_atom": 26.38, "magnetic_order": "none", "formation_energy_with_spin_orbit_eV_per_atom": -1.036, "band_gap_with_spin_orbit_eV": 0.0, "states_at_fermi_level_with_spin_orbit_per_eV_per_atom": 0.36, "dimensions_of_bonding": 3, "is_polar": true, "nearest_neighbours_Å": {"Pt–Sb": 2.61, "Sr–Pt": 3.42}, "neighbours": {"Sr": "6 Pt (4 at 3.42 and 2 at 3.48 Å) and 6 Sb (4 at 3.43 and 2 at 3.46 Å)", "Pt": "3 Sb at 2.61 Å and 6 Sr (4 at 3.42 and 2 at 3.48 Å)", "Sb": "3 Pt at 2.61 Å and 6 Sr (4 at 3.43 and 2 at 3.46 Å)"}, "lowest_mixture_of_other_formulas": [{"formula": "Sr3Pt2Sb3", "space_group": "Cmcm", "share_of_atoms": 0.667, "formation_energy_eV_per_atom": -1.06, "structure_is_from": "Alexandria"}, {"formula": "SrPt2Sb2", "space_group": "P4/nmm", "share_of_atoms": 0.208, "formation_energy_eV_per_atom": -0.836, "structure_is_by_analogy": true}, {"formula": "SrPt2", "space_group": "Fd-3m", "share_of_atoms": 0.125, "formation_energy_eV_per_atom": -0.928, "structure_is_from": "the Materials Project"}], "energy_above_that_mixture_meV_per_atom": -69}, "notes_on_the_results": {"notes": ["Another structure of this formula, one from the Materials Project in space group P-6m2, lies 6 meV per atom above the crystal.", "The relaxed crystal is itself among the listed phases, one from Alexandria.", "No lower state came from starting with parallel spins."], "on_the_method": {"known_error": "On compounds with a large volume per atom in our tests, it missed measured formation enthalpies by 0.06 eV per atom and volumes by 1.7% on average. Its competing phases and elements may have used any of our builds. Put on one zero, their energies agreed within 0.13 meV per atom in nine of ten, but about one magnetic run in fifty ended in another state."}}, "run_times": {"relaxation_and_ground_state": ["The learned potential PET-MAD, first guess at the structure, which DFT may not use (6 atoms): 10 s on 4 vCPUs (AMD EPYC).", "Our DFT code, r²SCAN+rVV10 single point, 5 runs (6 atoms): from 7 s (243 k-points, light settings) to 16 s (576 k-points) on 4 vCPUs (AMD EPYC), summing to 59 s.", "Our DFT code, r²SCAN+rVV10 relaxation (6 atoms, 243 k-points, 5 steps): 18 s on 4 vCPUs (AMD EPYC).", "Our DFT code, r²SCAN+rVV10 relaxation (6 atoms, 576 k-points, 5 steps): 13 s on 16 vCPUs (AMD EPYC).", "Our DFT code, r²SCAN+rVV10 single point with band energies (6 atoms, 400 k-points, bands at 172 k-points): 9 s on 16 vCPUs (AMD EPYC).", "Our DFT code, r²SCAN+rVV10 single point with density of states (6 atoms, 147 k-points, 1,176-point k-mesh for the density of states): 19 s on 4 vCPUs (AMD EPYC).", "Our DFT code, r²SCAN+rVV10+SOC single point with density of states (6 atoms, 147 k-points, 1,176-point k-mesh for the density of states): 19 s on 16 vCPUs (AMD EPYC).", "Together these used 18 vCPU-minutes."]}}